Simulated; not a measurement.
{"formula": "Na2Cu2ZrSe4", "space_group": "C2/m", "property": "optical response and colour of a metal", "method": {"name": "r²SCAN", "program": "dft", "known_error": "In our tests on 21 metals, its reflectance near 633 nm missed the measured one by 4 percentage points in the median, but by 19 to 28 in copper, TiN and AuAl₂, and in an earlier test by 38 in VN."}, "notes": ["The spectrum is that of independent particles, without local fields or spin–orbit coupling. The free electrons' damping isn't calculated, but taken as 0.1 eV. The transitions between bands are smeared by 0.1 eV, and their lifetimes, which would smooth peaks and dips, are left out.", "A reflectance is a flat surface's at normal incidence, and the colour is that of its mirror reflection in daylight. They and ε are means over polarisations. The film is free-standing and has that mean ε, and the sunlight is AM1.5G. The sphere is far smaller than the wavelength, and a value for a range is a mean over photon energy.", "r²SCAN puts the filled d bands of Cu too high, so any transitions from them begin too low, in a true metal by some tenths of an eV.", "The remaining notes are on the crystal's structure and ground state.", "r²SCAN puts Cu's and Ag's filled d levels too high, so such a compound's gap is typically 0.6 to 1.1 eV too narrow, and can close."], "caution": "Some of these results are doubtful; see the notes after them.", "values": {"unscreened_plasma_energy_of_free_electrons_eV": null, "polarisation_of_plasmon_and_onset": "none, as they are those of the mean ε", "lowest_plasmon_eV": null, "interband_onset_eV": null, "reflectance_percent": {"450 nm": 26, "550 nm": 32, "633 nm": 39, "650 nm": 39}, "permittivity_at_633_nm": {"ε1": 6.3, "ε2": 11}, "interband_ε2": {"0.5 eV": 1.0, "0.75 eV": 0.57, "1 eV": 1.5, "1.25 eV": 1.6, "1.5 eV": 3.2, "2 eV": 9.4, "3 eV": 4.4, "5 eV": 9.0}, "colour_CIELAB": {"L*": 64, "a*": 2, "b*": 9, "C*": 9}, "sunlight_absorbed_by_an_opaque_piece_percent": 69, "daylight_through_a_10_nm_film_percent": 49, "width_of_hyperbolic_range_eV": 0.0, "absorption_of_a_small_sphere_in_water_um2_per_um3": {"400 to 700 nm": 14, "700 to 1350 nm": 1.5}, "mean_interband_ε2_from_800_to_2500_nm": 1.4}, "structure": {"cell": {"a": 14.226, "b": 3.876, "c": 7.382, "beta": 112.21}, "sites": [["Na", "4i", 0.1369, 0, 0.5651], ["Cu", "4i", 0.3168, 0, 0.0091], ["Zr", "2a", 0, 0, 0], ["Se", "4i", 0.2048, 0, 0.2066], ["Se", "4i", 0.4881, 0, 0.2492]], "relaxed_in": "r²SCAN", "starting_structure": "a calculated one, made by putting other elements into a structure from the Materials Project or the Crystallography Open Database and relaxing it with the learned potential PET-OMat"}, "ground_state": {"method": "r²SCAN", "program": "dft", "energy_above_hull_meV_per_atom": 9, "magnetic_order": "none"}, "notes_on_the_results": {"notes": ["In this method it is a semimetal, whose few free carriers depend on how the Fermi level is smeared. Their plasma energy comes out about 0.4 eV (0.6 along b, 0.3 at 3° from c and 0.2 nearly perpendicular to the bc plane), which is too rough to count as a value, and the plasmon gets none either.", "Up to 8 eV, the mean ε₂ of the transitions between bands has local peaks of 12 at 1.9 eV and 9.1 at 5.0 eV. It is already over 1 at 0.3 eV, the lowest energy that is looked at, so no onset is given. But it falls under 1 higher up. Counting only energies below 5 eV, it stays there longest from 0.51 eV, and that stretch ends at 0.89 eV.", "At 633 nm, by axis, ε is 0.27 + 18i along a, 8.8 + 4.1i perpendicular to the ab plane and 9.8 + 9.9i along b. Depending on the polarisation, the reflectance runs from 28 to 52%, a contrast of 24 points.", "Between 0.5 and 5 eV, a small sphere of it in water absorbs with its most prominent peak at 2.98 eV, where its cross-section for each volume is 19 μm² per μm³ and ε is 2.2 + 4.8i for the polarisation that absorbs most. By 5 eV that cross-section has risen further, to 33. The sphere's plasmon needs ε₁ near −3.5 and a small ε₂.", "From 7.33 eV to 7.74 eV, ε₁ is negative for one polarisation and positive for another, and that is the widest of several such stretches. But to count as hyperbolic it has to be larger in size than ε₂ in both, and no such range is 0.05 eV wide. Within that stretch it comes nearest at 7.45 eV, where ε is −0.54 + 6.6i along b and 0.66 + 7.6i at 3° from c."]}, "run_times": {"this_property": ["r²SCAN single point with independent-particle optics (9 atoms, 384 k-points, 125 bands, k·p interpolation between the k-points): 26 s on 16 vCPUs (AMD EPYC)."]}}